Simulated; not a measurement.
{"formula": "Zr3Ir2PtAl3", "space_group": "P-62m", "property": "Bader charges", "method": {"name": "r²SCAN, with Bader's analysis of the density", "program": "our DFT code", "known_error": "In our tests on over 100 crystals, our DFT code's and VASP's mean charges of an element differed by 0.01 e in the median, and by about 0.3 e at most, in perchlorates, where our DFT code's match a calculation with all the electrons."}, "notes": ["A Bader charge is not an oxidation state: in a salt it's usually smaller, and in an alloy it also counts how the atoms share the space.", "Our own script averages the atoms' charges, and gives any maximum of the density on a bond between two like atoms of a non-metal or metalloid to those atoms.", "Electrons between the atoms, as in an electride, count as an atom's unless the density has a maximum there.", "The values leave out spin–orbit coupling."], "values": {"mean_charges_e": {"Zr": 1.69, "Ir": -3.14, "Pt": -3.63, "Al": 1.61}, "mean_basin_volumes_Å3": {"Zr": 13.5, "Ir": 30.0, "Pt": 32.1, "Al": 8.2}}, "structure": {"cell": {"a": 7.128, "c": 3.571}, "sites": [["Zr", "3f", 0.4074, 0, 0], ["Ir", "2d", "1/3", "2/3", 0.5], ["Pt", "1a", 0, 0, 0], ["Al", "3g", 0.7416, 0, 0.5]], "relaxed_in": "r²SCAN", "starting_structure": "a calculated one from the Open Quantum Materials Database"}, "ground_state": {"method": "r²SCAN", "program": "our DFT code", "energy_above_hull_meV_per_atom": 9, "magnetic_order": "none"}, "run_times": {"this_property": ["Our DFT code, r²SCAN single point with Bader charges (9 atoms, 686 k-points): 31 s on 4 vCPUs (AMD EPYC)."]}}